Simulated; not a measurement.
{"material": "amorphous SiO₂/largely crystalline HfO₂ with an oxide layer of 50% Dy and 50% Pr", "family": "dipole layers between amorphous silica and largely crystalline hafnia", "design": {"dopant": "Pr", "codopant": "Dy", "share": 50}, "added_cations_1e14_per_cm2": {"Dy": 3.63, "Pr": 3.63}, "method": "Learned potentials made this structure. NEP89 quenched the two films, and PET-MAD relaxed them, and then, with every mass set to 25 u, melted the middle of the stack at 5000 K, held it at 3200 K for 4.5 ps, cooled it to 1400 K in 9 ps and then to 100 K, and relaxed it. r²SCAN in our DFT code at 500 eV (PAW, Γ point, dipole correction) then relaxed it for up to 12 steps, towards 0.12 eV/Å. Atoms tagged 0 stayed where the potentials put them, and those tagged 2 moved as one body. The undoped stacks' and crystalline oxides' values were calculated beforehand in our DFT code, with the same PAW files. A threshold shift is the vacuum step of a blank, which is the same stack with a layer of HfO₂, less this stack's. The learned potential is poor for open 4f shells, so it melted Y in place of Dy, and only the DFT relaxation tells the two apart. There Dy is trivalent, with its 4f electrons held in the core, so their levels are left out of the gap. The learned potential is poor for open 4f shells, so it melted La in place of Pr, and only the DFT relaxation tells the two apart. There Pr is trivalent, with its 4f electrons held in the core, so their levels are left out of the gap.", "check_against_measurements": "This method missed its check: for six elements, differences between mean shifts were 0.32 V off, where 0.25 was allowed and predicting no change gives 0.44. That supports a large change's direction, and not its size. The other quantities are unchecked. Measured with Dy alone, in other stacks: about −0.25 V from a 1 nm cap, of which an unknown share reached the interface (Van Elshocht et al., Journal of Vacuum Science and Technology B 27, 209, 2009). No measured shift was compared for Pr.", "limits": "There is no silicon channel, gate metal or fixed charge, and the layer was put at the interface by hand. The potentials have no explicit long-range electrostatics. PET-MAD's energies favour large dipoles more than r²SCAN's do, so it probably exaggerates differences between layers. The slab's free faces can set its gap. The melt's height is fixed by an assumed volume for each oxide, which the added thickness mostly repeats.", "note": "This is one small glass. Its step scatters from glass to glass by 0.6 to 1.2 V, depending on the layer, so only the mean of many is a prediction. A state's shares are as our DFT code divides it among the atoms, and another division would give other shares.", "caution": "Some of these results are doubtful; see the notes after them.", "zero_of_the_shifts": "The blank only adds HfO₂ to HfO₂, which should shift nothing, yet its vacuum step lies 0.26 ± 0.05 V from that of the stack with no layer, for an unknown cause. So the zero of these shifts is unsure by about that much, and those from the blank were mostly more negative than the measured ones.", "threshold_shift_of_all_cells_V": {"mean": -0.549, "standard_error": 0.068, "cells": 128, "mean_from_the_stack_with_no_layer": -0.284}, "r2SCAN": {"vacuum_step_hafnia_less_silica_eV": 0.838, "slab_gap_eV": 3.049, "highest_filled_state_shares": {"O": 0.95, "Si": 0.0, "Hf": 0.05, "Pr": 0.0, "Dy": 0.0}, "lowest_empty_state_shares": {"O": 0.63, "Si": 0.32, "Hf": 0.03, "Pr": 0.01, "Dy": 0.01}, "threshold_shift_V": -2.663, "largest_force_left_eV_per_angstrom": 0.119, "dopants": {"Dy": {"effective_coordination_number": 5.72, "oxygen_bond_angstrom": 2.271, "share_of_its_oxygens_on_Si": 0.5, "share_of_its_oxygens_on_Hf": 0.64}, "Pr": {"effective_coordination_number": 5.49, "oxygen_bond_angstrom": 2.403, "share_of_its_oxygens_on_Si": 0.32, "share_of_its_oxygens_on_Hf": 0.77}}, "Si_O_Si_bridges": 39, "oxygens_on_one_Si": 17, "O_O_bonds": 0}, "structure_from_the_learned_potentials": {"cell_angstrom": [10.5, 10.5, 29.0], "elements": "O Si O O O O O O Si Si O O O Si O O O Si O O Si O O O Si Si O Si Si Si Si O O O O O O Si Si O Si O Si O O O O O Si Si O O O Si O O O Si O O Si O Si O O Si Si O O O O O Hf O O O Hf O O O O O O O O O Hf O Hf O O O O O O O Hf O O O O O Hf O Hf O O O Hf O Hf Hf Hf O O O Hf O Hf Hf O O O Hf Hf O Hf O Hf O O Hf O O O Hf O Hf Hf Hf O Hf O O O O Pr O O Pr Dy O Dy O O Dy Pr O O Dy O O O Pr", "tags": "11000011000111110101000110110001100010001001010111000100100101010110100021211122221122221212212211122111121222221212111121122122212211111212211111111111111111111111", "positions_angstrom": [[3.315, 4.967, 11.518], [0.458, 1.539, 8.869], [7.84, 9.416, 5.496], [8.157, 5.403, 7.286], [1.144, 0.239, 5.743], [3.814, 4.537, 5.484], [6.724, 7.766, 9.676], [6.19, 1.624, 10.061], [5.002, 1.686, 6.019], [2.759, 5.348, 6.446], [5.724, 2.92, 5.273], [7.717, 10.13, 9.684], [5.219, 9.781, 10.285], [5.21, 0.776, 10.973], [0.104, 6.512, 11.306], [7.905, 6.078, 11.476], [7.448, 3.324, 8.794], [9.415, 5.506, 11.094], [1.737, 1.59, 7.865], [4.853, 6.47, 15.513], [8.158, 5.497, 5.658], [0.932, 2.723, 5.545], [3.029, 6.828, 5.865], [9.351, 4.984, 9.572], [8.688, 9.733, 10.939], [9.995, 9.21, 8.549], [9.8, 8.828, 10.107], [2.984, 0.618, 12.679], [6.322, 9.556, 6.062], [4.019, 7.942, 6.48], [8.679, 4.283, 8.336], [5.21, 5.686, 9.887], [7.12, 7.534, 18.271], [1.177, 5.092, 6.345], [6.14, 9.698, 7.68], [0.122, 8.522, 5.5], [3.431, 1.614, 13.93], [4.744, 5.787, 8.342], [5.435, 4.437, 5.727], [9.903, 0.354, 8.598], [2.648, 2.876, 14.696], [5.652, 0.36, 5.402], [0.051, 3.935, 6.123], [9.604, 4.289, 12.168], [9.838, 3.474, 7.518], [4.61, 3.398, 9.433], [8.956, 8.503, 7.536], [2.403, 6.569, 16.677], [3.404, 7.287, 15.578], [5.952, 2.656, 8.872], [4.578, 7.365, 7.917], [5.369, 8.294, 5.649], [9.338, 4.465, 5.169], [6.984, 7.369, 11.238], [8.583, 6.984, 5.258], [2.973, 9.179, 6.39], [0.395, 2.334, 10.18], [1.333, 9.26, 6.347], [5.412, 1.902, 7.564], [5.511, 3.77, 11.92], [9.041, 8.372, 5.914], [5.737, 7.371, 12.279], [1.845, 1.586, 6.246], [7.728, 8.729, 11.881], [5.596, 4.886, 7.29], [4.582, 4.376, 10.74], [6.408, 9.315, 9.233], [3.397, 1.702, 5.836], [9.111, 0.433, 11.83], [3.217, 5.222, 8.029], [0.969, 8.95, 7.904], [6.674, 5.241, 5.029], [6.521, 7.688, 23.545], [6.553, 2.269, 19.875], [10.477, 5.949, 23.918], [4.087, 5.87, 20.288], [5.761, 9.33, 13.137], [10.138, 5.849, 14.377], [2.419, 9.446, 23.966], [5.224, 9.437, 23.915], [2.738, 4.19, 22.142], [0.018, 4.201, 21.955], [3.806, 9.646, 20.385], [9.323, 2.67, 20.363], [2.42, 5.94, 23.959], [7.994, 0.691, 22.154], [6.52, 0.689, 23.542], [7.666, 9.442, 23.971], [5.495, 4.099, 19.823], [0.024, 0.692, 21.958], [1.668, 8.233, 19.058], [10.47, 2.453, 23.909], [2.744, 0.69, 22.15], [9.561, 4.157, 18.267], [5.274, 7.682, 21.957], [7.996, 7.695, 22.161], [8.495, 4.74, 14.154], [8.177, 5.06, 16.079], [8.271, 2.75, 13.778], [5.267, 4.187, 21.949], [2.414, 2.445, 23.96], [6.228, 9.688, 14.872], [8.091, 5.818, 18.559], [9.542, 9.288, 20.12], [2.779, 6.497, 18.773], [0.026, 7.706, 21.966], [3.444, 0.845, 18.375], [7.99, 4.196, 22.148], [3.858, 5.94, 22.432], [7.661, 2.442, 23.96], [9.108, 5.945, 22.445], [1.27, 4.194, 23.538], [6.302, 2.637, 13.533], [5.273, 0.684, 21.954], [6.495, 4.731, 14.026], [5.223, 5.933, 23.91], [5.638, 7.603, 19.814], [1.738, 4.558, 18.236], [10.486, 7.513, 19.839], [0.356, 4.125, 19.865], [5.219, 2.44, 23.907], [6.639, 5.805, 20.05], [1.426, 0.621, 12.519], [1.276, 7.695, 23.548], [1.27, 0.694, 23.543], [6.465, 9.461, 20.067], [3.859, 9.441, 22.437], [7.666, 5.938, 23.969], [9.104, 2.446, 22.435], [6.932, 4.129, 18.177], [10.476, 9.453, 23.929], [3.854, 2.441, 22.431], [6.086, 0.344, 17.933], [3.581, 4.173, 14.487], [1.367, 2.377, 19.54], [2.901, 2.831, 18.29], [8.928, 0.936, 17.944], [6.516, 4.19, 23.537], [5.17, 0.589, 19.722], [9.112, 9.446, 22.449], [2.744, 7.693, 22.153], [8.245, 2.52, 18.747], [4.031, 2.558, 20.221], [9.236, 5.864, 20.29], [1.188, 3.179, 14.018], [4.392, 4.199, 18.074], [1.603, 0.046, 19.878], [6.036, 0.768, 12.419], [2.639, 2.448, 16.272], [4.533, 0.271, 16.202], [10.326, 2.056, 12.411], [5.76, 2.482, 15.367], [5.77, 4.548, 16.263], [3.847, 9.764, 12.971], [1.306, 5.95, 20.196], [4.624, 5.723, 13.372], [1.375, 5.525, 12.864], [3.499, 8.857, 15.789], [4.36, 7.616, 18.373], [7.909, 9.608, 18.447], [9.757, 6.991, 17.984], [3.707, 1.242, 11.292], [2.837, 6.921, 14.051], [0.281, 5.462, 16.539]]}, "structure_after_r2SCAN": {"cell_angstrom": [10.5, 10.5, 29.0], "elements": "O Si O O O O O O Si Si O O O Si O O O Si O O Si O O O Si Si O Si Si Si Si O O O O O O Si Si O Si O Si O O O O O Si Si O O O Si O O O Si O O Si O Si O O Si Si O O O O O Hf O O O Hf O O O O O O O O O Hf O Hf O O O O O O O Hf O O O O O Hf O Hf O O O Hf O Hf Hf Hf O O O Hf O Hf Hf O O O Hf Hf O Hf O Hf O O Hf O O O Hf O Hf Hf Hf O Hf O O O O Pr O O Pr Dy O Dy O O Dy Pr O O Dy O O O Pr", "tags": "11000011000111110101000110110001100010001001010111000100100101010110100021211122221122221212212211122111121222221212111121122122212211111212211111111111111111111111", "positions_angstrom": [[3.451, 4.848, 11.62], [0.487, 1.508, 8.898], [7.84, 9.416, 5.496], [8.157, 5.403, 7.286], [1.144, 0.239, 5.743], [3.814, 4.537, 5.484], [6.786, 7.691, 9.627], [6.216, 1.531, 10.031], [5.002, 1.686, 6.019], [2.759, 5.348, 6.446], [5.724, 2.92, 5.273], [7.77, 10.054, 9.661], [5.266, 9.694, 10.262], [5.264, 0.68, 10.978], [0.221, 6.429, 11.302], [8.024, 6.0, 11.411], [7.448, 3.324, 8.794], [9.538, 5.412, 11.1], [1.737, 1.59, 7.865], [5.043, 6.118, 15.618], [8.158, 5.497, 5.658], [0.932, 2.723, 5.545], [3.029, 6.828, 5.865], [9.426, 4.92, 9.561], [8.736, 9.672, 10.933], [9.995, 9.21, 8.549], [9.862, 8.79, 10.097], [3.052, 0.394, 12.676], [6.322, 9.556, 6.062], [4.019, 7.942, 6.48], [8.679, 4.283, 8.336], [5.227, 5.643, 9.874], [7.341, 7.096, 18.337], [1.177, 5.092, 6.345], [6.14, 9.698, 7.68], [0.122, 8.522, 5.5], [3.534, 1.254, 14.0], [4.744, 5.787, 8.342], [5.435, 4.437, 5.727], [9.903, 0.354, 8.598], [2.917, 2.619, 14.724], [5.652, 0.36, 5.402], [0.051, 3.935, 6.123], [9.754, 4.186, 12.158], [9.838, 3.474, 7.518], [4.634, 3.345, 9.463], [8.956, 8.503, 7.536], [2.594, 6.181, 16.771], [3.6, 6.944, 15.712], [5.969, 2.612, 8.893], [4.578, 7.365, 7.917], [5.369, 8.294, 5.649], [9.338, 4.465, 5.169], [7.069, 7.254, 11.184], [8.583, 6.984, 5.258], [2.973, 9.179, 6.39], [0.484, 2.252, 10.237], [1.333, 9.26, 6.347], [5.412, 1.902, 7.564], [5.706, 3.705, 11.886], [9.041, 8.372, 5.914], [5.839, 7.188, 12.239], [1.845, 1.586, 6.246], [7.78, 8.636, 11.834], [5.596, 4.886, 7.29], [4.695, 4.312, 10.776], [6.453, 9.249, 9.217], [3.397, 1.702, 5.836], [9.17, 0.385, 11.794], [3.217, 5.222, 8.029], [0.969, 8.95, 7.904], [6.674, 5.241, 5.029], [6.72, 7.23, 23.6], [6.753, 1.808, 19.891], [10.677, 5.492, 23.973], [4.296, 5.407, 20.341], [5.82, 9.152, 13.05], [10.353, 5.594, 14.48], [2.619, 8.988, 24.021], [5.424, 8.98, 23.97], [2.937, 3.733, 22.197], [0.218, 3.744, 22.01], [3.99, 9.216, 20.432], [9.517, 2.235, 20.403], [2.619, 5.482, 24.014], [8.193, 0.234, 22.209], [6.719, 0.231, 23.597], [7.865, 8.984, 24.026], [5.709, 3.641, 19.882], [0.224, 0.235, 22.013], [1.863, 7.823, 19.155], [10.669, 1.995, 23.964], [2.943, 0.233, 22.205], [9.786, 3.713, 18.294], [5.474, 7.225, 22.012], [8.196, 7.238, 22.216], [8.716, 4.504, 14.268], [8.408, 4.703, 16.174], [8.493, 2.537, 13.779], [5.466, 3.73, 22.004], [2.613, 1.987, 24.015], [6.283, 9.388, 14.786], [8.3, 5.376, 18.613], [9.745, 8.859, 20.173], [2.967, 6.081, 18.88], [0.226, 7.249, 22.021], [3.621, 0.427, 18.38], [8.19, 3.739, 22.204], [4.057, 5.482, 22.487], [7.86, 1.984, 24.015], [9.308, 5.488, 22.5], [1.469, 3.736, 23.593], [6.502, 2.46, 13.55], [5.472, 0.226, 22.009], [6.728, 4.49, 14.087], [5.422, 5.476, 23.965], [5.856, 7.145, 19.88], [1.96, 4.154, 18.331], [10.688, 7.082, 19.913], [0.547, 3.696, 19.938], [5.418, 1.983, 23.962], [6.854, 5.342, 20.099], [1.492, 0.435, 12.513], [1.475, 7.238, 23.603], [1.47, 0.237, 23.598], [6.657, 9.027, 20.116], [4.059, 8.983, 22.492], [7.865, 5.481, 24.024], [9.303, 1.988, 22.49], [7.138, 3.696, 18.204], [10.675, 8.996, 23.984], [4.054, 1.984, 22.486], [6.259, -0.13, 17.954], [4.066, 3.739, 14.51], [1.554, 1.944, 19.588], [3.089, 2.41, 18.366], [9.116, 0.515, 17.96], [6.715, 3.732, 23.592], [5.355, 0.137, 19.759], [9.312, 8.988, 22.504], [2.944, 7.236, 22.208], [8.458, 2.09, 18.78], [4.225, 2.111, 20.258], [9.446, 5.41, 20.336], [1.51, 3.083, 14.007], [4.614, 3.735, 18.116], [1.8, -0.38, 19.984], [6.117, 0.633, 12.398], [2.837, 2.185, 16.294], [4.716, -0.042, 16.257], [10.457, 1.943, 12.464], [6.05, 2.11, 15.361], [5.928, 4.157, 16.337], [3.892, 9.512, 12.839], [1.504, 5.524, 20.289], [4.849, 5.493, 13.457], [1.503, 5.435, 12.88], [3.668, 8.515, 15.89], [4.575, 7.152, 18.449], [8.116, 9.175, 18.523], [9.988, 6.553, 18.044], [3.768, 1.134, 11.334], [3.036, 6.572, 14.172], [0.496, 5.057, 16.652]]}, "notes_on_the_results": {"known_limit": "Where our DFT code holds a lanthanide's 4f shell in the core, it uses pslibrary's PAW files with an added f projector. That projector was set by agreement with VASP, so a repeat in VASP isn't wholly independent. "}, "run_times": ["melt and quench of 2 cells with the learned potential PET-MAD, 64 runs (164 atoms): 3,172 to 6,674 s each on 4 vCPUs (AMD EPYC, Intel Xeon).", "r²SCAN relaxation in our DFT code, 128 runs (164 atoms): 151 to 1,107 s each on 16 vCPUs (AMD EPYC, Intel Xeon).", "HSE06 single point in our DFT code, 4 runs (164 atoms): 592 to 872 s each on 16 vCPUs (AMD EPYC, Intel Xeon)."]}